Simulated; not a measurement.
{"what": "Modifying a surface, as before an etch: added Cl, on Ge(111), with one Cl on each top Ge atom", "coverage": "6 Cl atoms in the cell, which is 4.8 per nm², or 2/3 for each (1×1) cell of the unreconstructed face", "series": "The coverage changes, through 2, 4, 6, 8 and 12 in the cell.", "method": "Plane-wave PAW DFT in our DFT code, with a smooth cutoff centred on 570 eV, a Γ-centred 3×3 mesh, a dipole correction, and Gaussian smearing of 0.02 eV, extrapolated to zero. Slabs and gases were relaxed in r²SCAN+rVV10. RPBE, rev-vdW-DF2 and HSE06 are single points on the r²SCAN+rVV10 structures and lattice, and of those only rev-vdW-DF2 has dispersion. The cell keeps the untreated lattice, so a modified layer can be strained. Energies have no zero-point, thermal or spin–orbit terms, and none is a barrier. Each slab's energy had a search for lower electronic states, spin-polarised ones included (a lighter one in HSE06). Each gas is the lowest of a few shapes, in each functional's own lowest spin, which needn't be the measured ground state.", "starting_surface": "Cl₉Ge₅₄H₉, over 124.7 Å². The slab was cut from the bulk crystal, with 3 bilayers and an H-capped back. The lowest bilayer and its H are held.", "search": "Basin hopping with short anneals, on the learned potentials PET-MAD-XS and PET-MAD-S (1.6), which have no spin, tried 6,628 structures, with the added atoms on the surface, in its bonds and beneath it. From the lowest, 200 more were tried on another learned potential. The lowest structures on like materials were also tried here, first on a learned potential. The surface's own atoms could move, but none was added or lost. A structure didn't count if a molecule had come off, if two like added atoms had bonded, if one lay among the held atoms, or if it stood over 6 Å above the starting top. DFT calculated 19 of them and relaxed 4, with PET-MAD-S choosing the optimiser's steps. The lowest in this cell needn't be the real surface's form, nor one that it can reach.", "known_errors": "This kind's check against measurements passed for structures, and missed for energies and levels. In r²SCAN+rVV10, 25 bond lengths of adatoms on metals, Si and Ge were off by a mean 1.3% (0.03 Å), and the commonest site was right in all 30 layers, though for I on Ni(100) the lowest structure was a rebuilt one, and not the measured overlayer. It overbound H, O, Cl and I on metals by a mean 12% of the bond to the free atom (0.41 eV in 14 cases, against a mark of 8%), and by 28% in the four with a halogen. On those 14, rev-vdW-DF2 erred by 12% and RPBE by 5%. They take the lowest calculated coverage, which can be below the measured one. In r²SCAN+rVV10, eight changes of a work function, ionisation energy or electron affinity were off by a mean 38% (0.51 eV, against a mark of 25%), and 11 of 12 measured signs were right. The largest error was 87% (2.6 eV), for O on diamond, where the search found a rebuilt layer that the real surface needn't have. No binding energy was checked on a semiconductor. Against nine measured enthalpies of reactions among main-group gases, the bare electronic energies were off by a mean 2% (0.16 eV) in r²SCAN+rVV10, 8% in RPBE, 5% in rev-vdW-DF2 and 2% in HSE06. Against four of tungsten's fluorides, which also lack spin–orbit coupling, r²SCAN+rVV10 overbound by a mean 7% (0.9 eV). Removal energies haven't been checked against measurements, and aren't etch rates. They can jump by several eV between coverages, with how well the hole heals. Of about 1,600 whose remaining atoms another calculation also reached, a fifth were over 10% lower with the rest in its lowest known form. RPBE's removal energies can be far below the others'. In one test each on Si, TiN and HfO₂, relaxing the slabs in RPBE at its own volume raised them by 1, 5 and 19% (up to 0.65 eV), which closed under a fifth of that difference. A second search, twice as hard and from another seed, ended over 0.05 eV a cell above or below the first in 3 of 78 plain overlayers, and in 33 of 76 rebuilt layers. Those 33 differed by a median 3% of the mean reaction energy (0.04 eV), and four by over 10%. On the same structures and one k-point, VASP differed from our DFT code by a mean 0.7% in both 173 reaction energies (0.01 eV) and 100 removal energies (0.03 eV). Lower structures can still have been missed. A rebuilt layer's shift of levels depends on the structure that its search ended in, which all the methods share. In 76 such layers a second search moved it by a mean 22% (0.24 eV) in r²SCAN+rVV10, and by up to 2 eV, with a change of sign. It moved 78 plain overlayers' shifts by a mean 4%, and seven of those by 0.05 to 0.5 eV. ", "lowest_structure_in_r²SCAN+rVV10": "Back bonds broken in the cell: 18. Added atoms that lie beneath a neighbour: 0. Atoms other than H, N, O, S and halogens that lie over 1.2 Å from the starting places that they best match: 9 Ge (up to 4.8 Å; 6 lifted by over 1.5 Å, and at most 3.6). With so many moved, another matching of the atoms could give far fewer broken and new bonds. New bonds among the surface's own atoms: 15 Ge–Ge.", "reaction_energies_eV (negative is downhill)": [{"reaction": "1/2 Cl₂(g) → Cl(surface)", "mean_from_the_starting_surface": {"r²SCAN+rVV10": -1.02, "RPBE": -0.85, "rev-vdW-DF2": -0.97, "HSE06": -0.88}, "methods_on_its_sign": "they agree", "mean_from_4_to_6_in_the_cell": {"r²SCAN+rVV10": -1.5, "RPBE": -1.4, "rev-vdW-DF2": -1.25, "HSE06": -1.54}}, {"reaction": "Cl(g) → Cl(surface)", "mean_from_the_starting_surface": {"r²SCAN+rVV10": -2.33, "RPBE": -2.14, "rev-vdW-DF2": -2.39, "HSE06": -2.18}, "methods_on_its_sign": "they agree"}, {"reaction": "HCl(g) → Cl(surface) + 1/2 H₂(g)", "mean_from_the_starting_surface": {"r²SCAN+rVV10": -0.06, "RPBE": 0.06, "rev-vdW-DF2": -0.11, "HSE06": 0.1}, "methods_on_its_sign": "they disagree, though the two with dispersion agree"}], "taking_off_an_atom": {"about": "The energy to take one atom of the surface into the gas, alone or with ligands from within 5 Å. PET-MAD-S ranked up to 12 unlike atoms that have enough within that reach, mostly with only their own and the nearest others, and DFT relaxed what the easiest of those left behind. That had no further search, so each value is an upper bound on its reaction's energy in this cell. A lone atom was taken from a modified site. Bonds and moves are net changes, since a like atom can drop into the hole. Only these products were tried.", "from_this_surface": [{"leaves_as": "GeCl₂(g)", "its_unpaired_electrons_in_r²SCAN+rVV10": 0, "energy_eV": {"r²SCAN+rVV10": 2.02, "RPBE": 0.32, "rev-vdW-DF2": 1.22, "HSE06": 1.56}, "methods_on_the_sign": "they agree", "bonds_cut": {"Ge–Ge": 2}, "its_ligands": "It had 2 of its 2 ligands already.", "atoms_tried": 2, "largest_move_of_the_rest_Å": 0.53}, {"leaves_as": "GeCl₄(g)", "its_unpaired_electrons_in_r²SCAN+rVV10": 0, "energy_eV": {"r²SCAN+rVV10": 2.67, "RPBE": 0.8, "rev-vdW-DF2": 1.96, "HSE06": 1.81}, "methods_on_the_sign": "they agree", "bonds_cut": {"Ge–Cl": 2, "Ge–Ge": 2}, "net_bonds_gained_by_the_rest": {"Ge–Cl": 2}, "its_ligands": "It had 2 of its 4 ligands, and took 2 from other atoms.", "atoms_tried": 2, "largest_move_of_the_rest_Å": 1.55, "with_the_rest_in_its_lowest_known_form": {"about": "Another calculation reached a lower structure of the remaining atoms, by taking GeCl₂ off the surface with added Cl (4 in the cell). Getting there from this one may take several hops, which weren't calculated.", "energy_eV": {"r²SCAN+rVV10": 0.53, "RPBE": 0.3, "rev-vdW-DF2": 0.32, "HSE06": 0.45}, "doubts": ["Some of these results are doubtful; see the notes after them."], "notes_on_the_results": {"doubts": ["It has little or no gap in r²SCAN+rVV10, and the mesh was chosen for a slab with one."]}}}], "from_the_starting_surface": [{"leaves_as": "GeCl(g)", "its_unpaired_electrons_in_r²SCAN+rVV10": 1, "energy_eV": {"r²SCAN+rVV10": 4.72, "RPBE": 2.79, "rev-vdW-DF2": 3.57, "HSE06": 4.5}, "methods_on_the_sign": "they agree", "bonds_cut": {"Ge–Ge": 3}, "its_ligands": "It had 1 of its 1 ligand already.", "atoms_tried": 1, "largest_move_of_the_rest_Å": 0.38, "doubts": ["Some of these results are doubtful; see the notes after them."], "notes_on_the_results": {"doubts": ["It has little or no gap in r²SCAN+rVV10, and the mesh was chosen for a slab with one."]}}]}, "the_modified_layer": {"about": "All in r²SCAN+rVV10, as means over each group. For the surface's own atoms, two numbers are the values before and after the modification. Bonds are judged by distance. A back bond joins two of the starting surface's atoms, other than H and terminal groups, and counts as broken once it's 25% longer or another atom has gone into it. ICOHP (more negative for a stronger covalent bond, and not a bond energy) and the bond order ICOBI come from our DFT code's own, still provisional projection, and compare only between bonds of the same elements. Bader's charges are left out where their basins are in doubt. Löwdin's depend on the projection, and show only trends.", "added_atoms": [{"atoms": "6 Cl, bonded to 1 Ge", "height_over_those_Å": 1.93, "Bader_charge_e": -0.5, "Löwdin_charge_e": -0.19, "Cl–Ge": {"length_Å": 2.146, "ICOHP_eV": -6.59, "ICOBI": 0.92}}], "lowest_and_highest_added_atom_over_the_starting_top_Å": [-1.12, 3.37], "mean_distance_to_the_nearest_like_added_atom_Å": {"Cl": 4.0}, "the_surface's_atoms": [{"atoms": "3 Ge, bonded to 1 Cl of the added atoms", "rise_Å": -0.08, "Bader_charge_e": [-0.01, 0.55], "change_of_Löwdin_charge_e": 0.37, "back_bonds_an_atom": {"before": 4.0, "kept": 1.0, "broken": 3.0, "new": {"Ge": 2.0}}, "kept_back_bonds": {"to": "Ge", "length_Å": [2.448, 2.589], "ICOHP_eV": [-5.24, -4.32], "ICOBI": [0.887, 0.785]}}, {"atoms": "3 lifted Ge, bonded to 1 Cl of the added atoms", "rise_Å": 3.55, "Bader_charge_e": [0.52, 1.01], "change_of_Löwdin_charge_e": 0.24, "back_bonds_an_atom": {"before": 3.0, "kept": 0.0, "broken": 3.0, "new": {"Ge": 2.0}}}], "broken_back_bonds_in_the_cell": 18}, "levels_eV": {"about": "The edges are the highest filled and lowest empty levels on the mesh, from the vacuum over the top face. The whole slab's are often states of its untreated back, so the upper half's take only levels with a third or more of their weight above about the starting slab's middle, and can jump by 1 eV or more as a level crosses that share. They are a thin slab's, which may be surface states, and aren't the bulk's ionisation energy or electron affinity.", "edges": {"r²SCAN+rVV10": {"before": {"whole_slab": [-6.13, -5.42], "upper_half": [-6.13, -5.42]}, "after": {"whole_slab": [-6.38, -5.6], "upper_half": [-6.39, -5.6]}}, "HSE06": {"before": {"whole_slab": [-6.38, -5.29], "upper_half": [-6.38, -5.29]}, "after": {"whole_slab": [-6.62, -5.48], "upper_half": [-6.66, -5.48]}}}, "rise_of_the_vacuum_level_over_the_held_atoms'_potential": {"r²SCAN+rVV10": 0.0, "RPBE": 0.02, "rev-vdW-DF2": 0.02, "HSE06": 0.01}}, "other_structures": {"others_that_r²SCAN+rVV10_relaxed_to_within_0.01_to_0.2_eV_a_cell": 1}, "structure": {"about": "Relaxed in r²SCAN+rVV10, in Cartesian Å, and without its 45 deepest atoms.", "cell": [[12.0, 0.0, 0.0], [-6.0, 10.392, 0.0], [0.0, 0.0, 30.0]], "added": ["Cl 6.00 6.34 16.36", "Cl 2.00 6.34 16.36", "Cl -2.00 6.33 16.36", "Cl 2.00 1.59 11.87", "Cl 6.00 1.59 11.87", "Cl 10.00 1.59 11.87"], "others": ["Cl -2.01 9.29 14.58", "Cl 1.99 9.29 14.58", "Cl 5.99 9.29 14.58", "Ge -2.00 7.16 14.39", "Ge 2.00 7.16 14.39", "Ge 6.00 7.16 14.39", "Cl 3.99 4.21 13.68", "Cl -0.01 4.21 13.68", "Cl 7.99 4.21 13.68", "Ge 4.00 6.34 13.27", "Ge 8.00 6.34 13.27", "Ge 0.00 6.34 13.27", "Cl -2.00 9.40 11.01", "Cl 2.00 9.40 11.01", "Cl 6.00 9.40 11.01", "Ge 4.00 6.33 10.81", "Ge 8.00 6.33 10.81", "Ge 0.00 6.33 10.81", "Ge 2.00 2.61 9.98", "Ge 6.00 2.61 9.98", "Ge 10.00 2.61 9.98", "Ge 2.00 7.49 9.97", "Ge 6.00 7.49 9.97", "Ge -2.00 7.49 9.97", "Ge 4.00 4.06 9.88", "Ge 8.00 4.06 9.88", "Ge 0.00 4.06 9.88"]}, "run_times": ["r²SCAN+rVV10 relaxation of the starting surface in our DFT code, with other functionals' single points (72 atoms): 1,646 s on 16 vCPUs (AMD EPYC 9755).", "r²SCAN+rVV10 relaxations of a gas in our DFT code, with other functionals' single points, 7 runs (1 to 5 atoms): 29 to 471 s each on 8 vCPUs (AMD EPYC).", "relaxations with the treatment undone, on the learned potential PET-MAD-S (1.6): 30 s on 16 vCPUs (Intel Xeon 6975P-C).", "r²SCAN+rVV10 relaxations of the surfaces that products leave behind, in our DFT code, with other functionals' single points, 2 runs (70 to 75 atoms): 3,353 to 6,896 s each on 16 vCPUs (AMD EPYC, Intel Xeon 6975P-C).", "HSE06 single points in our DFT code, from r²SCAN+rVV10's states, 2 runs (70 to 78 atoms): 119 to 139 s each on one H100.", "basin hopping on the learned potentials PET-MAD-XS and PET-MAD-S (1.6), 2 runs (78 atoms): 779 to 866 s each on 16 vCPUs (AMD EPYC).", "random changes to structures, with no calculation: 6 s on 4 vCPUs (AMD EPYC).", "relaxations with a learned potential, and not DFT, 3 runs (78 atoms): 1 to 21 s each on one shared H100.", "r²SCAN+rVV10 relaxations of a coverage's candidates in our DFT code, with other functionals' single points (78 atoms): 3,085 s on 16 vCPUs (Intel Xeon 6975P-C)."]}